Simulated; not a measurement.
{"material": "amorphous SiO₂/largely crystalline HfO₂ with an oxide layer of 50% Ca and 50% Nb, at 3.6×10¹⁴ cations/cm²", "family": "thinner and thicker dipole layers between amorphous silica and largely crystalline hafnia", "design": {"dopant": "Ca", "codopant": "Nb", "share": 50, "cations": 4}, "added_cations_1e14_per_cm2": {"Ca": 1.81, "Nb": 1.81}, "method": "Learned potentials made this structure. NEP89 quenched the two films, and PET-MAD relaxed them, and then, with every mass set to 25 u, melted the middle of the stack at 5000 K, held it at 3200 K for 4.5 ps, cooled it to 1400 K in 9 ps and then to 100 K, and relaxed it. r²SCAN at 500 eV (PAW, Γ point, dipole correction) then relaxed it for up to 12 steps, towards 0.12 eV/Å. Atoms tagged 0 stayed where the potentials put them, and those tagged 2 moved as one body. The undoped stacks' and crystalline oxides' values were calculated beforehand in the DFT code, with the same PAW files. A threshold shift is the vacuum step of a blank, which is the same stack with a layer of HfO₂, less this stack's. The blank's layer has as many cations as this one. What HSE06 adds to the blank is taken from a blank with eight. No cell was tested for whether bonds still join the silica to the hafnia.", "check_against_measurements": "At this dose the method failed its check. With La, Al and Y, mean shifts from the blank were 0.165 V off, where predicting no shift gives 0.166, though the three came out in the measured order. From the stack with no layer, which wasn't the check's zero, they were 0.05 V off. The measured values were interpolated or scaled from other doses, and the other elements and quantities are unchecked at this one. No measured shift was compared for Ca. No measured shift was compared for Nb.", "limits": "There is no silicon channel, gate metal or fixed charge, and the layer was put at the interface by hand. The potentials have no explicit long-range electrostatics. PET-MAD's energies favour large dipoles more than r²SCAN's do, so it probably exaggerates differences between layers. The slab's free faces can set its gap. The melt's height is fixed by an assumed volume for each oxide, which the added thickness mostly repeats.", "note": "This is one small glass. Its step scatters from glass to glass by 0.6 to 1.2 V, depending on the layer, so only the mean of many is a prediction. A state's shares are as the DFT code divides it among the atoms, and another division would give other shares.", "zero_of_the_shifts": "The blank only adds HfO₂ to HfO₂, which should shift nothing, yet its vacuum step lies 0.21 ± 0.05 V from that of the stack with no layer, for an unknown cause. So the zero of these shifts is unsure by about that much, and those from the blank were mostly more negative than the measured ones.", "threshold_shift_of_all_cells_V": {"mean": -0.224, "standard_error": 0.067, "cells": 128, "mean_from_the_stack_with_no_layer": -0.011}, "r2SCAN": {"vacuum_step_hafnia_less_silica_eV": -2.25, "slab_gap_eV": 3.193, "highest_filled_state_shares": {"O": 0.93, "Si": 0.05, "Hf": 0.0, "Ca": 0.02, "Nb": 0.0}, "lowest_empty_state_shares": {"O": 0.31, "Si": 0.02, "Hf": 0.03, "Ca": 0.0, "Nb": 0.64}, "threshold_shift_V": 0.544, "largest_force_left_eV_per_angstrom": 0.077, "dopants": {"Ca": {"effective_coordination_number": 3.88, "oxygen_bond_angstrom": 2.255, "share_of_its_oxygens_on_Si": 0.56, "share_of_its_oxygens_on_Hf": 0.56}, "Nb": {"effective_coordination_number": 4.74, "oxygen_bond_angstrom": 1.922, "share_of_its_oxygens_on_Si": 0.73, "share_of_its_oxygens_on_Hf": 0.27}}, "Si_O_Si_bridges": 39, "oxygens_on_one_Si": 18, "O_O_bonds": 0}, "structure_from_the_learned_potentials": {"cell_angstrom": [10.5, 10.5, 28.0], "elements": "O O O O O Si Si O Si Si Si Si O O O O O O Si O O O Si O Si Si O Si Si O O O O O O Si O O O O Si O O O O Si Si Si O O O Si Si Si O O O O O O O Si O O O Si O O Si Si O O Hf Hf O Hf Hf O Hf O O O O O Hf O O O O Hf O O Hf Hf Hf Hf Hf O Hf O O Hf Hf O O O O O O O O Hf O O Hf O Hf O O O O O Hf O O Hf O O O O O Hf O O O O Hf O Hf O O O Hf O O Ca O O O O Nb O O Nb Ca", "tags": "11100010101011010011110001001100010111001110101101010011110111000111000021212112221112111112212111112221211122222222222121111112212221112112122211111111111", "positions_angstrom": [[9.71, 8.722, 13.061], [10.176, 6.045, 11.049], [2.645, 4.433, 14.805], [3.056, 2.138, 5.336], [9.836, 2.84, 7.629], [6.588, 8.017, 8.586], [2.302, 6.817, 16.799], [6.633, 6.939, 7.382], [2.816, 8.245, 9.388], [5.746, 5.693, 6.894], [4.045, 3.92, 14.124], [9.728, 3.36, 6.075], [1.383, 7.772, 9.936], [9.216, 2.463, 14.534], [7.892, 8.933, 8.431], [3.88, 8.486, 10.588], [4.562, 0.267, 6.504], [6.863, 2.815, 7.569], [5.142, 7.67, 11.158], [10.441, 2.94, 11.783], [4.143, 2.3, 14.167], [6.371, 7.486, 10.107], [1.737, 2.535, 6.17], [1.404, 1.349, 7.246], [3.181, 6.99, 6.749], [0.884, 6.178, 10.068], [0.522, 5.616, 8.578], [4.098, 9.515, 7.37], [9.61, 9.988, 12.082], [1.248, 10.054, 14.813], [2.936, 9.624, 8.522], [5.341, 8.984, 8.259], [10.031, 4.957, 6.2], [9.294, 9.602, 10.552], [1.696, 6.51, 6.348], [0.87, 1.774, 11.341], [2.264, 5.322, 10.512], [1.49, 6.769, 15.345], [3.284, 7.019, 8.384], [5.412, 4.876, 8.255], [8.307, 1.137, 14.206], [0.704, 1.536, 9.721], [4.572, 6.242, 11.553], [1.871, 3.975, 6.938], [2.166, 6.168, 12.913], [6.883, 3.196, 5.974], [0.035, 3.23, 15.064], [1.605, 5.527, 14.276], [3.531, 8.483, 6.247], [6.822, 1.707, 14.327], [0.426, 2.668, 5.214], [3.184, 5.458, 11.816], [5.512, 3.273, 8.369], [0.095, 1.511, 8.202], [8.458, 0.57, 12.632], [5.65, 8.432, 12.523], [5.216, 4.674, 14.954], [3.004, 8.326, 16.903], [6.562, 4.777, 5.845], [2.34, 1.836, 12.105], [3.48, 5.76, 16.923], [8.555, 10.158, 9.226], [9.449, 0.382, 8.104], [4.343, 6.039, 6.169], [8.344, 2.953, 5.366], [5.069, 9.86, 13.107], [5.482, 2.731, 9.883], [3.832, 4.17, 12.534], [0.892, 5.282, 7.04], [4.426, 1.811, 6.127], [4.299, 2.592, 7.55], [5.72, 2.302, 5.279], [7.352, 1.733, 22.356], [0.256, 2.878, 18.559], [2.099, 0.59, 22.775], [0.082, 8.176, 18.693], [3.851, 1.74, 22.356], [5.904, 1.623, 19.208], [5.358, 1.349, 15.61], [2.096, 5.843, 22.783], [0.348, 2.993, 20.777], [9.099, 8.283, 22.725], [3.466, 10.003, 13.106], [3.347, 0.595, 15.574], [4.039, 2.285, 18.737], [5.604, 0.589, 22.779], [5.602, 9.921, 14.643], [10.307, 3.822, 16.611], [1.952, 9.247, 19.112], [7.338, 3.076, 18.574], [3.716, 0.342, 18.076], [0.346, 5.518, 20.969], [3.847, 6.993, 22.353], [1.982, 10.348, 16.865], [9.1, 9.651, 21.246], [7.013, 7.712, 18.604], [7.41, 0.219, 18.476], [5.104, 7.117, 18.526], [10.112, 8.821, 15.021], [1.159, 6.631, 17.932], [9.097, 5.841, 22.786], [0.348, 1.736, 22.356], [5.6, 9.654, 21.25], [0.265, 9.123, 16.968], [5.599, 5.845, 22.782], [5.797, 9.478, 19.207], [6.891, 1.369, 16.959], [2.146, 3.481, 19.018], [7.351, 0.268, 20.958], [5.598, 3.031, 22.73], [9.1, 3.028, 22.738], [2.098, 9.657, 21.247], [2.096, 8.284, 22.719], [0.348, 8.244, 20.766], [7.35, 6.99, 22.355], [0.348, 0.271, 20.96], [9.098, 4.4, 21.264], [7.358, 2.991, 20.777], [5.595, 8.286, 22.725], [5.601, 4.265, 19.013], [3.85, 8.245, 20.767], [1.247, 2.233, 14.751], [8.841, 5.568, 16.961], [8.94, 6.871, 18.489], [1.021, 1.345, 17.638], [5.312, 5.022, 16.99], [0.168, 4.69, 14.217], [7.354, 8.24, 20.769], [3.848, 5.517, 20.97], [7.41, 4.136, 16.882], [3.852, 0.271, 20.963], [5.599, 4.405, 21.261], [2.101, 3.031, 22.73], [4.641, 2.933, 16.957], [8.852, 1.683, 18.729], [6.883, 6.47, 16.872], [0.347, 6.992, 22.352], [9.094, 4.254, 19.001], [3.946, 8.758, 18.693], [9.098, 0.584, 22.776], [8.978, 9.444, 19.18], [7.351, 5.517, 20.969], [2.096, 4.404, 21.259], [3.851, 2.993, 20.774], [8.743, 10.291, 15.068], [6.962, 8.173, 15.242], [9.123, 7.085, 15.567], [0.519, 0.313, 12.133], [7.405, 3.152, 11.845], [5.596, 0.538, 12.11], [6.589, 1.787, 11.1], [7.52, 0.777, 9.81], [7.226, 9.095, 17.224], [2.363, 0.908, 13.821], [9.202, 4.557, 12.193]]}, "structure_after_r2SCAN": {"cell_angstrom": [10.5, 10.5, 28.0], "elements": "O O O O O Si Si O Si Si Si Si O O O O O O Si O O O Si O Si Si O Si Si O O O O O O Si O O O O Si O O O O Si Si Si O O O Si Si Si O O O O O O O Si O O O Si O O Si Si O O Hf Hf O Hf Hf O Hf O O O O O Hf O O O O Hf O O Hf Hf Hf Hf Hf O Hf O O Hf Hf O O O O O O O O Hf O O Hf O Hf O O O O O Hf O O Hf O O O O O Hf O O O O Hf O Hf O O O Hf O O Ca O O O O Nb O O Nb Ca", "tags": "11100010101011010011110001001100010111001110101101010011110111000111000021212112221112111112212111112221211122222222222121111112212221112112122211111111111", "positions_angstrom": [[9.621, 8.622, 12.982], [10.143, 6.034, 11.033], [2.425, 4.283, 14.717], [3.056, 2.138, 5.336], [9.836, 2.84, 7.629], [6.588, 8.017, 8.586], [1.975, 6.612, 16.73], [6.633, 6.939, 7.382], [2.791, 8.24, 9.374], [5.746, 5.693, 6.894], [3.858, 3.81, 14.088], [9.728, 3.36, 6.075], [1.359, 7.772, 9.928], [9.036, 2.267, 14.51], [7.892, 8.933, 8.431], [3.849, 8.453, 10.582], [4.562, 0.267, 6.504], [6.863, 2.815, 7.569], [5.09, 7.612, 11.144], [10.36, 2.913, 11.756], [3.971, 2.196, 14.136], [6.331, 7.466, 10.101], [1.737, 2.535, 6.17], [1.404, 1.349, 7.246], [3.181, 6.99, 6.749], [0.859, 6.18, 10.061], [0.522, 5.616, 8.578], [4.098, 9.515, 7.37], [9.533, 9.927, 12.064], [1.019, 9.871, 14.753], [2.936, 9.624, 8.522], [5.341, 8.984, 8.259], [10.031, 4.957, 6.2], [9.319, 9.6, 10.512], [1.696, 6.51, 6.348], [0.798, 1.749, 11.337], [2.235, 5.314, 10.475], [1.216, 6.617, 15.251], [3.284, 7.019, 8.384], [5.412, 4.876, 8.255], [8.112, 0.966, 14.168], [0.682, 1.505, 9.725], [4.52, 6.19, 11.574], [1.871, 3.975, 6.938], [2.057, 6.072, 12.885], [6.883, 3.196, 5.974], [-0.163, 3.078, 15.001], [1.402, 5.381, 14.18], [3.531, 8.483, 6.247], [6.637, 1.553, 14.301], [0.426, 2.668, 5.214], [3.119, 5.406, 11.801], [5.512, 3.273, 8.369], [0.095, 1.511, 8.202], [8.322, 0.45, 12.585], [5.569, 8.363, 12.526], [4.978, 4.582, 14.964], [2.688, 8.113, 16.854], [6.562, 4.777, 5.845], [2.249, 1.782, 12.109], [3.124, 5.536, 16.891], [8.549, 10.162, 9.214], [9.449, 0.382, 8.104], [4.343, 6.039, 6.169], [8.344, 2.953, 5.366], [4.908, 9.783, 13.051], [5.473, 2.713, 9.879], [3.739, 4.095, 12.496], [0.892, 5.282, 7.04], [4.426, 1.811, 6.127], [4.299, 2.592, 7.55], [5.72, 2.302, 5.279], [7.01, 1.429, 22.304], [-0.076, 2.651, 18.495], [1.758, 0.286, 22.724], [-0.23, 7.972, 18.623], [3.51, 1.436, 22.304], [5.556, 1.373, 19.148], [5.129, 1.225, 15.55], [1.755, 5.539, 22.732], [0.007, 2.689, 20.725], [8.758, 7.979, 22.673], [3.301, 9.891, 13.031], [3.111, 0.448, 15.515], [3.71, 2.05, 18.668], [5.262, 0.286, 22.727], [5.378, 9.823, 14.609], [10.05, 3.665, 16.539], [1.63, 8.978, 19.08], [7.014, 2.855, 18.503], [3.385, 0.101, 18.035], [0.005, 5.215, 20.917], [3.505, 6.689, 22.302], [1.709, 10.168, 16.775], [8.758, 9.347, 21.195], [6.735, 7.512, 18.519], [7.075, 0.012, 18.434], [4.808, 6.869, 18.401], [9.888, 8.617, 14.954], [0.788, 6.422, 17.816], [8.755, 5.537, 22.735], [0.007, 1.432, 22.305], [5.259, 9.35, 21.199], [-0.016, 8.944, 16.91], [5.257, 5.542, 22.731], [5.47, 9.218, 19.154], [6.626, 1.232, 16.943], [1.803, 3.246, 18.996], [7.01, -0.036, 20.907], [5.257, 2.728, 22.679], [8.758, 2.724, 22.687], [1.757, 9.353, 21.195], [1.754, 7.98, 22.668], [0.007, 7.941, 20.715], [7.008, 6.686, 22.304], [0.007, -0.032, 20.909], [8.757, 4.096, 21.212], [7.017, 2.687, 20.726], [5.254, 7.982, 22.674], [5.29, 4.032, 18.989], [3.508, 7.941, 20.716], [1.059, 2.086, 14.714], [8.547, 5.378, 16.873], [8.64, 6.648, 18.41], [0.712, 1.147, 17.538], [5.004, 4.898, 17.007], [-0.031, 4.534, 14.136], [7.012, 7.936, 20.717], [3.506, 5.214, 20.919], [7.103, 3.965, 16.851], [3.511, -0.033, 20.911], [5.258, 4.102, 21.209], [1.759, 2.727, 22.679], [4.363, 2.762, 16.934], [8.545, 1.439, 18.699], [6.612, 6.303, 16.792], [0.006, 6.688, 22.301], [8.773, 4.001, 18.955], [3.622, 8.51, 18.645], [8.756, 0.281, 22.725], [8.605, 9.158, 19.121], [7.009, 5.213, 20.918], [1.755, 4.1, 21.208], [3.509, 2.689, 20.722], [8.494, 10.082, 14.998], [6.692, 8.024, 15.155], [8.844, 6.899, 15.468], [0.418, 0.306, 12.189], [7.338, 3.042, 11.88], [5.458, 0.451, 12.062], [6.512, 1.708, 11.104], [7.486, 0.744, 9.812], [6.896, 8.92, 17.154], [2.148, 0.75, 13.768], [9.084, 4.524, 12.076]]}, "run_times": ["melt and quench of 2 cells with the learned potential PET-MAD, 64 runs (155 atoms): 2,238 to 5,243 s each on 4 vCPUs (AMD EPYC, Intel Xeon).", "r²SCAN relaxation, 128 runs (155 atoms): 98 to 640 s each on 16 vCPUs (AMD EPYC, Intel Xeon).", "HSE06 single point, 4 runs (155 atoms): 400 to 647 s each on 16 vCPUs (AMD EPYC)."]}